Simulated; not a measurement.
{"formula": "CrV3O9", "space_group": "C2/c", "property": "electric field gradients and quadrupole couplings", "method": {"name": "r²SCAN+U (U = 1 eV on Cr and 1 eV on V)", "program": "dft", "known_error": "In our tests on 74 crystals, none a known magnet or with a U, 83 quadrupole couplings lay typically 10% from the measured ones, but small ones can be far off, and in four salts with nearly degenerate d orbitals Fe's Mössbauer splittings were mostly 1.6 to 3 times too large."}, "notes": ["The gradients are for atoms at rest. Vzz is the tensor's principal value of largest size. A coupling is the size of eQVzz/h, for the isotope's tabulated quadrupole moment Q (Stone, IAEA, INDC(NDS)-0833, 2021). A site's number counts its element's sites in the structure's order.", "The gradients are those of the magnetic state, whose order, uneven filling of the orbitals or slight distortion can give a site a gradient or an asymmetry that the structure's symmetry forbids. Where it makes a site's atoms differ, the largest is given. An NQR line leaves out the hyperfine field of that order, which would split it.", "The remaining notes are on the crystal's structure and ground state.", "In our tests on oxides, the gap in r²SCAN with a U missed measured ones by 0.5 eV on average, and was about as often too wide as too narrow.", "r²SCAN+U can choose the wrong magnetic order, or give one to a crystal that really has none."], "caution": "Some of these results are doubtful; see the notes after them.", "values": {"sites": {"Cr": {"Vzz_1e21_V_per_m2": -0.99, "asymmetry": 0.74, "isotope": "53Cr", "quadrupole_coupling_size_MHz": 3.6, "highest_NQR_line_MHz": 1.96}, "V1": {"Vzz_1e21_V_per_m2": 4.85, "asymmetry": 0.64, "Vzz_axis": "at 80° to its shortest bond (to O)", "isotope": "51V", "quadrupole_coupling_size_MHz": 6.1, "highest_NQR_line_MHz": 1.25}, "V2": {"Vzz_1e21_V_per_m2": 3.21, "asymmetry": 0.97, "isotope": "51V", "quadrupole_coupling_size_MHz": 4.04, "highest_NQR_line_MHz": 0.777}, "O1": {"Vzz_1e21_V_per_m2": 4.87, "asymmetry": 0.64, "isotope": "17O", "quadrupole_coupling_size_MHz": 3.02, "highest_NQR_line_MHz": 0.847}, "O2": {"Vzz_1e21_V_per_m2": 4.51, "asymmetry": 0.29, "isotope": "17O", "quadrupole_coupling_size_MHz": 2.79, "highest_NQR_line_MHz": 0.824}, "O3": {"Vzz_1e21_V_per_m2": 3.75, "asymmetry": 0.96, "isotope": "17O", "quadrupole_coupling_size_MHz": 2.32, "highest_NQR_line_MHz": 0.619}, "O4": {"Vzz_1e21_V_per_m2": 3.6, "asymmetry": 0.92, "isotope": "17O", "quadrupole_coupling_size_MHz": 2.23, "highest_NQR_line_MHz": 0.597}, "O5": {"Vzz_1e21_V_per_m2": 3.41, "asymmetry": 0.9, "isotope": "17O", "quadrupole_coupling_size_MHz": 2.11, "highest_NQR_line_MHz": 0.568}}}, "structure": {"cell": {"a": 13.934, "b": 6.939, "c": 9.947, "beta": 125.88}, "sites": [["Cr", "4c", 0.25, 0.25, 0], ["V", "4e", 0, 0.4809, 0.25], ["V", "8f", 0.1233, 0.1024, 0.1819], ["O", "4a", 0, 0, 0], ["O", "8f", 0.0745, 0.3309, 0.1967], ["O", "8f", 0.1003, 0.3832, 0.9093], ["O", "8f", 0.1645, 0.0346, 0.8443], ["O", "8f", 0.2339, 0.1266, 0.1638]], "relaxed_in": "r²SCAN+U (U = 1 eV on Cr and 1 eV on V)", "starting_structure": "a calculated one from the Alexandria database"}, "ground_state": {"method": "r²SCAN+U", "program": "dft", "energy_above_hull_meV_per_atom": 16, "magnetic_order": "antiferromagnetic"}, "notes_on_the_results": {"notes": ["By Löwdin's projections, V1's d orbitals hold 3.21 electrons, and dxy + dx²−y² − (dxz + dyz)/2 − dz² is +0.21, with z along the axis of Vzz; V2's d orbitals hold 3.21 electrons, and dxy + dx²−y² − (dxz + dyz)/2 − dz² is +0.14, with z along the axis of Vzz. These counts move charge from anions to cations, so they compare only between sites with like neighbours, and to about 0.03 electron. A positive imbalance makes Vzz more positive, but uneven p orbitals, which aren't counted, often outweigh it.", "Where the asymmetry is near 1, Vzz's sign and axis say little."]}, "run_times": {"this_property": ["r²SCAN+U single point with electric field gradients (26 atoms, 108 k-points, spin-polarised): 71 s on 16 vCPUs (AMD EPYC).", "r²SCAN+U single point (26 atoms, 108 k-points, spin-polarised): 84 s on 16 vCPUs (AMD EPYC).", "Together these used 41 vCPU-minutes."]}}